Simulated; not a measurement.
{"formula": "C10H16ClCuN4S2", "space_group": "C2/c", "property": "spin–orbit splittings at the band edges", "method": {"name": "r²SCAN with spin–orbit coupling", "program": "dft", "known_error": "In our tests on 11 semiconductors with no atom heavier than tellurium, r²SCAN's split-off energies were typically 5% under the measured ones (in Carrier and Wei, arXiv:cond-mat/0403409), while its gaps are usually too narrow, and its spin splittings have had only one test against measurement (Sakano et al., arXiv:1205.3005)."}, "notes": ["The bands, and so the gap, were made self-consistent with spin–orbit coupling, with no atom moved.", "The crystal has an inversion, which with time reversal keeps every level twofold, so no band's spins are split.", "Coordinates of k are in the reciprocal axes of the conventional cell.", "The remaining notes are on the crystal's structure and ground state.", "r²SCAN binds monovalent Cu in halides too weakly against divalent Cu and the metal, by 0.3 to 0.5 eV for each Cu atom in our tests against measurement. So it makes the real CuCl, CuBr and CuI unstable, and halides with less Cu too stable.", "r²SCAN+rVV10 puts Cu's and Ag's filled d levels too high, so such a compound's gap is typically 0.6 to 1.1 eV too narrow, and can close."], "structure": {"cell": {"a": 10.024, "b": 9.302, "c": 15.852, "beta": 104.31}, "sites": [["N", "8f", 0.0582, 0.1854, 0.4944], ["N", "8f", 0.2187, 0.1279, 0.6083], ["H", "8f", 0.0374, 0.3689, 0.0709], ["H", "8f", 0.0824, 0.2004, 0.1248], ["H", "8f", 0.1175, 0.0462, 0.4018], ["H", "8f", 0.1107, 0.4493, 0.3025], ["H", "8f", 0.1479, 0.248, 0.0339], ["H", "8f", 0.1506, 0.2647, 0.2876], ["H", "8f", 0.1759, 0.4723, 0.9511], ["H", "8f", 0.2484, 0.0941, 0.7421], ["Cu", "4e", 0, 0.7768, 0.25], ["C", "8f", 0.0595, 0.2556, 0.0622], ["C", "8f", 0.1072, 0.2134, 0.5805], ["C", "8f", 0.1396, 0.0834, 0.4684], ["C", "8f", 0.1929, 0.3722, 0.3041], ["C", "8f", 0.2398, 0.0475, 0.5397], ["S", "8f", 0.0459, 0.3384, 0.6401], ["Cl", "4e", 0, 0.0183, 0.25]], "relaxed_in": "r²SCAN+rVV10", "starting_structure": "a measured one from the Crystallography Open Database"}, "values": {"r²SCAN_gap_without_the_coupling_eV": 3.17, "r²SCAN_gap_with_the_coupling_eV": 3.15, "valence_top_at": "near k = (0.17, 0.5, 0)", "conduction_bottom_at": "near k = (0.33, 0, 0.25)", "valence_spin_splitting_meV": 0, "valence_spin_splitting_coefficient_α_eV_Å": 0, "conduction_spin_splitting_meV": 0, "conduction_spin_splitting_coefficient_α_eV_Å": 0}, "ground_state": {"method": "r²SCAN+rVV10", "program": "dft", "energy_above_hull_meV_per_atom": 186, "magnetic_order": "none"}, "notes_on_the_results": {"notes": ["Without the coupling, the valence edge at the zone-boundary point k = (0.5, 0.5, 0) has three levels within 115 meV. With it, the second pair of levels there lies 54 meV lower than the first, and the third 140 meV lower. The closest fit to one threefold level has a split-off energy of 74 meV. That doesn't count as a value, since without the coupling another level lies only 89 meV beyond them, and may be among those pairs.", "Without the coupling, the conduction edge isn't a threefold level that lies clear of the other bands, so it gets no split-off energy."]}, "run_times": {"this_property": ["r²SCAN single point, 2 runs (68 atoms): 7 s (16 k-points) and 35 s (72 k-points) on 16 vCPUs.", "r²SCAN single point with band energies, 3 runs (68 atoms, 16 k-points): from 21 s (bands at 30 k-points) to 83 s (bands at 60 k-points) on 16 vCPUs, summing to 2.2 min.", "r²SCAN+SOC single point with band energies (68 atoms, 16 k-points, with a search for the band edges over many further k-points): 65 s on 16 vCPUs (Intel Xeon).", "Together these used 63 vCPU-minutes."]}}